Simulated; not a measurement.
{"formula": "Ca2La2Mg3", "space_group": "Cmmm", "property": "magnetic moments under pressure", "method": {"name": "r²SCAN, from cells of slightly less and more volume with the shape and atoms relaxed, at 0 K", "program": "dft", "known_error": "In our tests of r²SCAN on three strongly magnetic metals, the net moment's fall with pressure was within 12% of the measured one in two of them, but three times too small in YFe₂, and in 29 crystals whose d ln m/d ln V was 1 or more, another meta-GGA found no magnetic order in half, and typically differed by a factor of two in the rest."}, "caution": "Some of these results are doubtful; see the notes after them.", "values": {"log_moment_slope_with_log_volume": 1.08, "hydrostatic_bulk_modulus_GPa": 24.5}, "structure": {"cell": {"a": 3.998, "b": 30.768, "c": 3.884}, "sites": [["Ca", "4i", 0, 0.1958, 0], ["La", "4i", 0, 0.0653, 0], ["Mg", "2c", 0.5, 0, 0.5], ["Mg", "4j", 0, 0.3694, 0.5]], "relaxed_in": "r²SCAN", "starting_structure": "a calculated one from the Alexandria database"}, "ground_state": {"method": "r²SCAN", "program": "dft", "energy_above_hull_meV_per_atom": 53, "magnetic_order": "antiferromagnetic"}, "notes_on_the_results": {"notes": ["With 2% less and more volume (steps of 0.02 in ln V), and the shape and atoms relaxed, in the same magnetic order, the pressure changes by +0.51 and −0.47 GPa, which is a bulk modulus of 24.5 GPa. Each 1% of volume changes a by 0.25%, b by 0.32% and c by 0.43%.", "The integral of the spin density's size, which is 0.23 μB per atom, changes by −2.40% when squeezed and by +1.90% when stretched, so d ln m/d ln V is 1.08.", "Its elastic constants didn't settle whether the structure is mechanically stable, and these results are for it with its symmetry kept.", "The remaining notes are on the crystal's structure and ground state.", "Only some starts reach its moments, and DFT often gives such a metal moments that the real one lacks, so this one's may not be real."]}, "run_times": {"this_property": ["r²SCAN relaxation in a fixed cell, 6 runs (7 atoms, 400 k-points, spin-polarised): from 62 s (1 step) to 2.2 min (4 steps) on 16 vCPUs (Intel Xeon), summing to 10 min."]}}